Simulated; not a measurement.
{"formula": "Pb6S5", "space_group": "C2/m", "property": "lattice thermal conductivity", "of": {"temperature_K": 300}, "method": {"name": "harmonic phonons by finite displacements in r²SCAN+rVV10", "program": "Our DFT code for the forces and phonopy 4.13 for the interpolation, with our own scripts for the force constants and sums", "known_error": "In our tests of r²SCAN, 11 of 136 crystals with a measured structure had an imaginary mode, and in 7 crystals whose lowest mode was at 20i to 73i cm⁻¹, VASP's lay within 9 cm⁻¹ of it."}, "notes": ["The electrons are smeared by 0.15 eV, which weakens any anomaly that comes from the Fermi surface.", "In a metal an imaginary mode can depend on the functional: in our test on a compound without moments, one of about 70i cm⁻¹ in r²SCAN was a real 75 in PBEsol.", "The k-points can move a metal's low modes far: in our tests a denser mesh raised one by half in one metal, and made a large imaginary one real in another.", "The vibrations are calculated without spin–orbit coupling, which can shift them with such heavy atoms."], "caution": "Some of these results are doubtful; see the notes after them.", "structure": {"cell": {"a": 7.131, "b": 12.358, "c": 7.203, "beta": 109.28}, "sites": [["Pb", "4i", 0.2595, 0, 0.748], ["Pb", "8j", 0.2384, 0.3404, 0.7402], ["S", "2a", 0, 0, 0], ["S", "4g", 0, 0.3262, 0], ["S", "4h", 0, 0.1658, 0.5]], "relaxed_in": "r²SCAN+rVV10", "starting_structure": "a calculated one from the Alexandria database"}, "values": {"conductivity_W_per_m_K": null}, "ground_state": {"method": "r²SCAN+rVV10", "program": "our DFT code", "energy_above_hull_meV_per_atom": 100, "magnetic_order": "none"}, "notes_on_the_results": {"notes": ["No conductivity was calculated, since the Boltzmann equation needs every phonon to be real.", "The imaginary modes weren't calculated again with more k-points, although too few can make one where the bands are steep.", "There are imaginary modes at 3 of the 6 wavevectors that were calculated. The lowest calculated mode is 51i cm⁻¹ at Γ. It has 50% of its kinetic energy on Pb and 50% on S. S moves furthest. So the crystal, as calculated, would distort at 0 K, unless zero-point motion prevents it. Heat can make such a structure stable, which harmonic phonons can't show.", "The remaining notes are on the crystal's structure and ground state.", "Spin–orbit coupling takes the ground state's density of states at the Fermi level from 0.05 to 0.11 per eV per atom."]}, "run_times": {"this_property": ["Our DFT code, r²SCAN+rVV10 single point, 90 runs: from 17 s (11 atoms, 6×6×6 k-mesh) to 1.7 min (22 atoms, 108 k-points) on 16 vCPUs (AMD EPYC), summing to 70 min.", "phonopy, phonon spectrum and thermal properties from given force constants (11 atoms): 2 s on 4 vCPUs (AMD EPYC).", "phonopy, phonon density of states from given force constants (11 atoms): 2 s on 4 vCPUs (AMD EPYC).", "Together these used 19 vCPU-hours."]}}